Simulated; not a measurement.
{"formula": "LiGaAs2O7", "space_group": "C2", "property": "Seebeck coefficient against doping and temperature", "of": {"carriers": "electrons"}, "method": {"name": "Boltzmann equation at a constant relaxation time, on r²SCAN's bands with spin–orbit coupling", "program": "The DFT code and BoltzTraP2 26.3.1", "known_error": "In our only tests with gaps over 1 eV in r²SCAN, on three oxides and TiCoSb, whose gaps reach 2.2 eV, it fell short of all 14 measured coefficients, typically by a third."}, "notes": ["BoltzTraP2 interpolated the bands from 235 k-points that symmetry leaves distinct, and misses further points near the edges by about 1 meV.", "Each mass is that of one parabolic band with as many electrons and the same conductivity or Seebeck coefficient.", "The values without an axis are for grains of all orientations side by side. In so low a symmetry the axes are the conductivity's principal ones, which are found anew at each doping and temperature.", "While one sign of carrier conducts, the coefficient depends on how the relaxation time changes with energy, and not on its length. The second set of values has scattering in proportion to the density of states, which in doped crystals missed measurements by more, nearly always falling short, and sometimes had the wrong sign.", "The highest power factor is sought among the dopings of 10¹⁷ to 10²¹ per cm³ that give the coefficient the carriers' own sign, and leave the Fermi level within 0.5 eV of the gap.", "Doping only moves the Fermi level in the static crystal's bands, which is crude at 10²¹ per cm³. Phonon drag and polarons are left out, and whether the crystal can be so doped or so heated isn't calculated.", "The remaining notes are on the crystal's structure and ground state.", "The gap in r²SCAN is typically 20 to 30% too narrow, by our tests."], "caution": "Some of these results are doubtful; see the notes after them.", "structure": {"cell": {"a": 6.654, "b": 8.191, "c": 4.703, "beta": 104.17}, "sites": [["Li", "2a", 0, 0, 0], ["Ga", "2a", 0, 0.3752, 0], ["As", "4c", 0.2151, 0.7152, 0.4065], ["O", "2b", 0, 0.8014, 0.5], ["O", "4c", 0.1067, 0.1946, 0.2736], ["O", "4c", 0.1631, 0.5308, 0.2633], ["O", "4c", 0.25, 0.3578, 0.8336]], "relaxed_in": "r²SCAN", "starting_structure": "a calculated one from the Materials Project"}, "values": {"net_doping_per_cm3": [1e+18, 1e+19, 1e+20, 1e+21], "seebeck_coefficient_microvolt_per_K": {"300 K": [-373, -185, -55, null], "600 K": [-463, -269, -104, null], "900 K": [-517, -321, -143, null]}, "seebeck_coefficient_with_scattering_by_density_of_states_microvolt_per_K": {"300 K": [-323, -144, -33, null], "600 K": [-414, -222, -68, null], "900 K": [-466, -270, -99, null]}, "seebeck_coefficient_by_axis_microvolt_per_K": {"best conducting": {"300 K": [-373, -185, -55, null], "600 K": [-463, -269, -103, null], "900 K": [-517, -321, -142, null]}, "second": {"300 K": [-373, -186, -55, null], "600 K": [-464, -269, -104, null], "900 K": [-517, -321, -143, null]}, "third": {"300 K": [-373, -185, -55, null], "600 K": [-463, -269, -104, null], "900 K": [-517, -321, -142, null]}}, "conductivity_over_relaxation_time_1e18_per_ohm_m_s": {"300 K": [0.071, 0.7, 6.6, null], "600 K": [0.068, 0.68, 6.4, null], "900 K": [0.066, 0.66, 6.3, null]}, "conductivity_over_relaxation_time_by_axis_1e18_per_ohm_m_s": {"best conducting": {"300 K": [0.077, 0.77, 7.2, null], "600 K": [0.075, 0.74, 7.0, null], "900 K": [0.072, 0.72, 6.9, null]}, "second": {"300 K": [0.068, 0.67, 6.3, null], "600 K": [0.066, 0.65, 6.2, null], "900 K": [0.064, 0.63, 6.1, null]}, "third": {"300 K": [0.067, 0.66, 6.2, null], "600 K": [0.064, 0.64, 6.1, null], "900 K": [0.062, 0.62, 5.9, null]}}, "fermi_level_above_the_conduction_band_bottom_eV": {"300 K": [-0.05, 0.03, 0.19, null], "600 K": [-0.15, -0.02, 0.18, null], "900 K": [-0.27, -0.09, 0.16, null]}, "conductivity_mass_in_electron_masses": {"300 K": [0.4, 0.4, 0.43, null], "600 K": [0.41, 0.41, 0.44, null], "900 K": [0.43, 0.43, 0.45, null]}, "seebeck_mass_in_electron_masses": {"300 K": [0.39, 0.39, 0.4, null], "600 K": [0.4, 0.4, 0.4, null], "900 K": [0.4, 0.4, 0.41, null]}, "highest_power_factor_over_relaxation_time_1e10_W_per_m_K2_s": {"300 K": 2.6, "600 K": 7.1, "900 K": 13}, "doping_at_that_power_factor_per_cm3": {"300 K": 2e+19, "600 K": 6e+19, "900 K": 1e+20}, "seebeck_coefficient_at_that_power_factor_microvolt_per_K": {"300 K": -129, "600 K": -136, "900 K": -135}, "gap_of_these_bands_eV": 3.77}, "ground_state": {"method": "r²SCAN", "program": "dft", "energy_above_hull_meV_per_atom": 0, "magnetic_order": "none"}, "notes_on_the_results": {"notes": ["The bands have a gap of 3.77 eV, against a gap of 3.77 eV without spin–orbit coupling.", "Within 0.3 eV of their bottom, the conduction bands have minima at Γ (one valley).", "A null Seebeck coefficient at one doping is where the Fermi level would lie over 0.5 eV beyond the gap, which wasn't calculated."]}, "run_times": {"this_property": ["r²SCAN+SOC single point with band energies, 3 runs (11 atoms, 80 k-points): from 7 s (bands at 46 k-points) to 52 s (bands at 132 k-points) on 16 vCPUs, summing to 78 s.", "BoltzTraP2, band interpolation and Boltzmann transport (11 atoms, 16 bands, 235 irreducible k-points): 9 s on 4 vCPUs (AMD EPYC).", "BoltzTraP2, band interpolation and search for valleys (11 atoms, 16 bands, 235 irreducible k-points): 4 s on 4 vCPUs (AMD EPYC).", "Together these used 22 vCPU-minutes."]}}